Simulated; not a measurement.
{"series": "Cu on Si's site in 4H-SiC, at each charge, as a scatterer of heat", "what_changes": "the charge", "about": "These values are gathered from the members' own records, and the series may have further members that aren't given here. A pair of members is compared in the methods that have both. The methods disagree on it if two put it in opposite orders, each by more than any stated margin, and it's otherwise too close to tell if one is within that margin. Signs are counted likewise. A percentage is null where the mean size is within the margin. Agreement between methods doesn't show that they're right.", "quantities": [{"quantity": "the thermal resistivity that 1e20 defects per cm³ add at 300 K, in m K/kW", "methods_and_checks": ["Each value is from VASP's force constants in that method, our T-matrix for one defect, and phono3py's Boltzmann equation, with our own sum over the three lowest branches. HSE06 and PBEsol take part of their force constants from r²SCAN, so the three aren't independent. Scattering by free carriers is left out, and for dopants that give them the measured added resistivity is typically four times r²SCAN's. For other impurities r²SCAN's is typically off by a factor of 1.6, either way. Both missed our pass mark of 1.5. Defects nearly always lower the conductivity, so the tally of signs says little here."], "members": [{"member": "a charge of 0", "note": "It's at 2b (0.3333, 0.6667, 0.25).", "r²SCAN": 2.97, "HSE06": 3.02, "PBEsol": 3.2}, {"member": "a charge of −2", "note": "It's rough in every method, for a reason that its own record gives. It's at 2b (0.3333, 0.6667, 0.25).", "r²SCAN": 4.4, "HSE06": 4.46, "PBEsol": 5.13}], "agreement": {"all methods": {"on_each_member's_sign": {"agree": 2, "disagree": 0}, "on_each_pair's_order": {"agree": 1, "disagree": 0}}, "HSE06 against r²SCAN": {"on_each_member's_sign": {"agree": 2, "disagree": 0}, "on_each_pair's_order": {"agree": 1, "disagree": 0}, "mean_difference": 0.055, "mean_absolute_difference_as_percent_of_the_mean_size": 1.5, "mean_absolute_difference_in_changes_between_members_as_percent_of_their_mean_size": 0.7}, "PBEsol against r²SCAN": {"on_each_member's_sign": {"agree": 2, "disagree": 0}, "on_each_pair's_order": {"agree": 1, "disagree": 0}, "mean_difference": 0.48, "mean_absolute_difference_as_percent_of_the_mean_size": 13.0, "mean_absolute_difference_in_changes_between_members_as_percent_of_their_mean_size": 35.0}}}, {"quantity": "the fall in the conductivity, as a mean over directions, at 300 K with 1e20 defects per cm³, in per cent", "methods_and_checks": ["Each value is from VASP's force constants in that method, our T-matrix for one defect, and phono3py's Boltzmann equation, with our own sum over the three lowest branches. HSE06 and PBEsol take part of their force constants from r²SCAN, so the three aren't independent. Scattering by free carriers is left out, and for dopants that give them the measured added resistivity is typically four times r²SCAN's. For other impurities r²SCAN's is typically off by a factor of 1.6, either way. Both missed our pass mark of 1.5. Defects nearly always lower the conductivity, so the tally of signs says little here."], "members": [{"member": "a charge of 0", "note": "It's at 2b (0.3333, 0.6667, 0.25).", "r²SCAN": 55.0, "HSE06": 57.8, "PBEsol": 57.1}, {"member": "a charge of −2", "note": "It's rough in every method, for a reason that its own record gives. It's at 2b (0.3333, 0.6667, 0.25).", "r²SCAN": 64.5, "HSE06": 66.9, "PBEsol": 68.0}], "agreement": {"margin": 1.0, "all methods": {"on_each_member's_sign": {"agree": 2, "disagree": 0}, "on_each_pair's_order": {"agree": 1, "disagree": 0}}, "HSE06 against r²SCAN": {"on_each_member's_sign": {"agree": 2, "disagree": 0}, "on_each_pair's_order": {"agree": 1, "disagree": 0}, "mean_difference": 2.6, "mean_absolute_difference_as_percent_of_the_mean_size": 4.4, "mean_absolute_difference_in_changes_between_members_as_percent_of_their_mean_size": 4.2}, "PBEsol against r²SCAN": {"on_each_member's_sign": {"agree": 2, "disagree": 0}, "on_each_pair's_order": {"agree": 1, "disagree": 0}, "mean_difference": 2.8, "mean_absolute_difference_as_percent_of_the_mean_size": 4.7, "mean_absolute_difference_in_changes_between_members_as_percent_of_their_mean_size": 14.7}}}, {"quantity": "the guest's mean stiffness against being moved alone, as a change in per cent from that of the atom that it replaces", "methods_and_checks": ["Each value is from VASP's force constants in that method, our T-matrix for one defect, and phono3py's Boltzmann equation, with our own sum over the three lowest branches. HSE06 and PBEsol take part of their force constants from r²SCAN, so the three aren't independent. Scattering by free carriers is left out, and for dopants that give them the measured added resistivity is typically four times r²SCAN's. For other impurities r²SCAN's is typically off by a factor of 1.6, either way. Both missed our pass mark of 1.5."], "members": [{"member": "a charge of 0", "note": "It's at 2b (0.3333, 0.6667, 0.25).", "r²SCAN": -60.0, "HSE06": -62.0, "PBEsol": -57.0}, {"member": "a charge of −2", "note": "It's rough in every method, for a reason that its own record gives. It's at 2b (0.3333, 0.6667, 0.25).", "r²SCAN": -60.0, "HSE06": -58.0, "PBEsol": -60.0}], "agreement": {"margin": 2.0, "all methods": {"on_each_member's_sign": {"agree": 2, "disagree": 0}, "on_each_pair's_order": {"agree": 0, "disagree": 1}}, "HSE06 against r²SCAN": {"on_each_member's_sign": {"agree": 2, "disagree": 0}, "on_each_pair's_order": {"agree": 0, "disagree": 0, "too_close_to_tell": 1}, "mean_difference": 0.0, "mean_absolute_difference_as_percent_of_the_mean_size": 3.3, "mean_absolute_difference_in_changes_between_members_as_percent_of_their_mean_size": null}, "PBEsol against r²SCAN": {"on_each_member's_sign": {"agree": 2, "disagree": 0}, "on_each_pair's_order": {"agree": 0, "disagree": 0, "too_close_to_tell": 1}, "mean_difference": 1.5, "mean_absolute_difference_as_percent_of_the_mean_size": 2.5, "mean_absolute_difference_in_changes_between_members_as_percent_of_their_mean_size": null}}}]}